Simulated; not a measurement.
{"material": "amorphous H₄₈Si₃₀N₂₂ at 2.353 g/cm³", "nominal_atomic_percent": {"H": 48.0, "N": 22.0, "Si": 30.0}, "how_its_cells_were_made": "Learned potentials (NEPs) cooled 6 melts of about 152 atoms (starting temperature 2900 to 3200 K) at 6.2 to 26 K/ps, at the stated density. Of several coolings of each, the amorphous one of lowest energy was annealed by the learned potential PET-MAD. The amorphous ones were 6 from the NEP fitted to PBEsol. VASP, in r²SCAN+rVV10 without spin, then relaxed each glass's atoms at 0 K. Springs hindered gas molecules from forming while it was hot. The density is an input. So fast a quench leaves far more dangling bonds than a real film has, and the composition may really crystallise or unmix.", "cell": "Number 4 of 4. One cell's values scatter about the glass's.", "atoms_in_the_cell": {"H": 73, "N": 33, "Si": 45}, "structure": {"method": "A learned potential's quench, last relaxed in r²SCAN+rVV10 by our DFT code.", "cubic_cell_side_angstrom": 10.829, "positions_angstrom": {"H": [[0.78, 5.34, 5.35], [6.66, 5.18, 5.79], [1.2, 4.13, 7.62], [9.71, 8.82, 9.05], [4.02, 5.29, 5.49], [6.78, 0.92, 9.81], [1.52, 6.15, 10.24], [7.12, 8.7, 7.66], [3.61, 2.39, 10.01], [0.84, 9.69, 10.5], [3.43, 9.12, 8.79], [2.55, 1.37, 6.04], [5.01, 3.65, 9.06], [8.33, 8.31, 5.75], [0.14, 10.59, 9.08], [1.95, 3.47, 10.01], [6.4, 6.53, 7.09], [5.61, 1.29, 7.86], [8.71, 3.22, 4.82], [8.2, 4.16, 7.25], [8.58, 1.67, 3.08], [7.13, 6.32, 10.08], [3.87, 10.18, 7.31], [6.75, 0.76, 1.21], [2.88, 4.87, 8.98], [10.82, 7.74, 10.82], [3.95, 4.88, 3.6], [8.7, 0.51, 9.48], [8.41, 1.27, 7.52], [1.21, 8.08, 8.83], [0.77, 7.46, 3.61], [6.34, 1.52, 6.4], [9.39, 3.26, 2.62], [10.61, 3.24, 4.74], [6.52, 5.19, 8.45], [1.94, 9.23, 5.67], [3.18, 7.95, 6.99], [2.48, 5.67, 6.97], [9.16, 9.89, 7.28], [6.14, 10.29, 6.37], [8.19, 6.43, 5.64], [5.57, 2.41, 0.06], [2.87, 10.36, 10.12], [10.23, 1.44, 4.32], [9.17, 4.99, 4.01], [2.22, 8.94, 3.34], [5.19, 8.37, 6.35], [8.6, 4.65, 9.5], [8.33, 6.58, 7.83], [0.49, 4.91, 9.05], [7.13, 2.79, 8.87], [4.94, 6.92, 5.14], [4.71, 5.63, 7.52], [3.78, 3.84, 10.78], [0.27, 4.81, 3.14], [6.59, 10.14, 0.4], [10.31, 7.06, 5.16], [9.97, 4.81, 7.61], [0.21, 6.61, 1.46], [6.13, 3.38, 7.11], [5.87, 9.93, 8.74], [10.7, 8.71, 6.94], [4.58, 1.24, 6.04], [1.43, 1.86, 10.67], [1.72, 9.61, 7.52], [3.27, 6.86, 9.17], [4.85, 5.75, 9.73], [6.43, 4.22, 10.38], [9.4, 6.62, 10.78], [9.47, 2.99, 6.69], [2.65, 6.87, 4.86], [7.28, 8.54, 9.58], [8.97, 9.6, 0.04]], "N": [[2.31, 5.27, 1.65], [5.19, 5.18, 1.41], [1.27, 2.53, 2.33], [8.99, 7.58, 3.4], [6.18, 0.65, 3.61], [0.17, 0.81, 6.74], [1.75, 0.55, 4.31], [8.24, 0.11, 5.21], [5.23, 3.2, 4.73], [10.43, 9.64, 4.76], [4.24, 7.21, 2.69], [1.07, 3.3, 7.02], [10.22, 0.82, 0.77], [4.18, 9.9, 4.75], [10.77, 9.2, 1.96], [2.4, 3.35, 4.58], [6.73, 5.92, 3.55], [6.36, 8.66, 3.69], [7.89, 2.83, 5.25], [3.7, 3.37, 7.04], [6.52, 3.06, 2.38], [3.89, 1.71, 2.79], [8.32, 10.1, 2.48], [8.31, 2.61, 0.27], [4.92, 8.16, 10.76], [2.3, 1.16, 8.53], [4.45, 9.88, 2.01], [7.38, 7.83, 1.19], [10.71, 4.09, 0.65], [2.37, 8.09, 0.99], [10.36, 2.48, 9.17], [2.01, 0.09, 1.58], [8.06, 5.08, 1.4]], "Si": [[3.48, 0.91, 9.93], [3.83, 3.85, 5.4], [3.83, 5.58, 2.34], [9.12, 3.76, 1.26], [9.53, 10.16, 1.28], [9.75, 6.2, 8.0], [4.1, 4.51, 8.24], [4.25, 7.96, 9.18], [6.54, 8.74, 0.0], [1.54, 6.6, 0.81], [10.51, 8.44, 3.48], [7.74, 8.51, 2.69], [5.3, 10.01, 3.49], [0.97, 1.35, 1.13], [4.04, 8.33, 1.4], [10.7, 7.76, 9.37], [5.53, 7.16, 3.84], [6.77, 2.18, 0.89], [1.0, 4.18, 2.01], [4.73, 10.63, 6.21], [6.53, 3.73, 5.73], [10.48, 2.3, 7.45], [5.43, 2.17, 3.39], [5.57, 0.5, 9.11], [9.04, 9.58, 5.84], [5.03, 4.59, 10.66], [0.51, 3.73, 9.92], [3.71, 0.53, 1.44], [8.03, 6.46, 0.41], [5.92, 7.86, 7.52], [2.32, 6.98, 6.3], [9.37, 1.55, 10.26], [0.19, 0.42, 5.0], [0.09, 7.34, 6.46], [1.35, 9.45, 1.02], [2.36, 1.96, 3.52], [2.52, 9.83, 4.46], [8.34, 6.2, 4.19], [7.89, 0.5, 3.57], [6.6, 4.78, 2.27], [0.95, 3.88, 5.31], [7.76, 1.4, 6.18], [7.54, 4.16, 8.57], [1.12, 0.01, 8.02], [2.54, 2.18, 7.22]]}}, "density": {"method": "It's an input.", "g_per_cm3": 2.35}, "pressure": {"method": "The static pressure at that density, in r²SCAN+rVV10 by our DFT code.", "known_error": "It was within 1.5 GPa of VASP's in 19 films. It depends on the quench, and isn't a prediction of a deposited film's stress.", "caution": "Some of these results are doubtful; see the notes after them.", "gpa": 11.6, "notes_on_the_results": {"caution": ["At this density the quenched network is strongly compressed, so the values below aren't those of a film that is free of stress."]}}, "thermal_conductivity": {"method": "Calculated by the harmonic theory of Allen and Feldman, in r²SCAN+rVV10 without spin, by our plane-wave PAW DFT code. That relaxed the cell's atoms again at its volume, to 0.003 eV/Å, and found its force constants by perturbation theory, at 500 eV and the k-point (¼, ¼, ¼). They were interpolated to 4×4×4 wavevectors, with the long-ranged forces of the Born charges. A mode's diffusivity sums its couplings to the others by the heat flux, and we gave that sum's delta function a Gaussian's standard deviation of 1.7 meV, which is four spacings of the lower half of the modes. The modes have Bose–Einstein statistics, and the structure is frozen at every temperature. Anharmonicity, the long free paths of sound waves, any electrons' heat and a film's interfaces are left out.", "known_error": "It failed its check, and can read far too low. For 17 films of silicon nitride, silicon and carbon at room temperature, it gave a median 0.7 of the measured value, and 0.4 to 1.0 for eight in ten. It told them apart no better than one constant does. Hydrogenated silicon came out at a third of the measured value, and a bulk diamond-like carbon at under a tenth. Three carbon films read 0.8 to 1.5 at room temperature, and 0.4 to 0.9 at 100 K.", "at_300_k_w_per_m_k": 0.89, "along_x_y_and_z_at_300_k_w_per_m_k": [0.991, 0.868, 0.809], "by_temperature_w_per_m_k": {"100 K": 0.392, "150 K": 0.565, "200 K": 0.696, "250 K": 0.802, "300 K": 0.89, "400 K": 1.02, "500 K": 1.1, "600 K": 1.16}}, "dielectric_response": {"method": "Perturbation theory in r²SCAN+rVV10 by our DFT code, on a shifted 2×2×2 mesh, with the ions' part from the harmonic modes at Γ. One soft mode can dominate that part in a cell.", "known_error": "These weren't checked against measurements, and defect levels in a quenched cell's gap can inflate them. In 16 cells the electronic constant was a median 7% above that of a method in VASP, and the static one 11%.", "electronic_dielectric_constant": 4.39, "static_dielectric_constant": 7.69, "mean_born_charges_e": {"H": -0.45, "N": -2.54, "Si": 2.6}}, "notes_on_the_results": {"remarks": ["2 melts gave no relaxation. The relaxation stalled.", "The cells together hold free molecules, which a real film might lose: 1 H4Si, 2 H6Si2."]}, "run_times": ["r²SCAN+rVV10 relaxation, perturbation theory with a field and Allen–Feldman sums in our DFT code (151 atoms): 1,111 s on 16 vCPUs (AMD EPYC)."]}